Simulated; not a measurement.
{"formula": "Ba2MgBi2", "space_group": "Cmc2_1", "property": "point defect", "of": {"defect": "La on Ba's site", "site": ["Ba", "4a", 0, 0.0325, 0]}, "method": {"name": "DD-RSH-CAM supercell at one k-point, with the atoms held where r²SCAN+rVV10 left them after a search in PBEsol, and corrected for its size", "program": "VASP 6.6.1, with our DFT code for the band gap and the permittivities, and pydefect 0.10.1 for the correction", "known_error": "Seventeen donors' levels were 0.19 eV from measured ones on average, but the six deeper than 0.1 eV were 0.4 off and the worst 1.7."}, "notes": ["Charges from +1 to −1 were calculated, in a supercell of 50 atoms whose images lie 12.9 Å apart. There, at one mean-value k-point, away from Γ, VASP relaxed eleven defect structures with PBEsol, and then, with r²SCAN+rVV10, the best at each charge that the defect held. A relaxation stops, often at its first step in the second functional, once it is predicted to gain under 4 meV more in the first or 8 meV in the second, and that gain is counted. One that runs out of steps may have up to 50 meV left. The size correction (after Kumagai and Oba) uses a static permittivity of 16.1 to 16.4 by axis. Of two sites it is on the one that is lowest at a charge of +1, by 0.42 eV in PBEsol. Its other charges were started only there, and on another site its levels may differ.", "VASP then ran DD-RSH-CAM on two of the defect's structures and on the perfect cell, with the atoms held. Those are the states that were stable in r²SCAN or might become so, with any other spin that lay lowest in PBEsol but that neither of the two could hold, and the hybrid hasn't tested any other charge. The valence-band top is the perfect cell's highest level, moved by r²SCAN's step from its k-point to the true top, and the gap of 1.1 eV is DD-RSH-CAM's by our DFT code. These values leave out spin–orbit coupling, which narrows the ground state's gap by 0.42 eV. DD-RSH-CAM's share of exact exchange falls from 100% at short range to 10% at long range, which is the inverse of the crystal's electronic permittivity, and is half way between at 0.4 Å.", "Only the nearest neighbours are listed, so longer bonds may be left out.", "A shallow level's depth isn't the hybrid's own, since the model takes its mass and permittivity from the study in r²SCAN.", "The remaining notes are on the crystal's structure and ground state.", "The ground state's two gaps alone don't show whether spin–orbit coupling has inverted the bands.", "Without spin–orbit coupling, the gap in r²SCAN+rVV10 of a compound of Pb, Bi or Po can be far wider than the real one, as it is in PbTe and Bi₂Te₃.", "With spin–orbit coupling a gap in r²SCAN+rVV10 is usually too narrow, unless the bands are inverted, so it needn't be nearer the real one than the gap without."], "caution": "Some of these results are doubtful; see the notes after them.", "values": {"host_band_gap_eV": 1.06, "stable_charges": [1, 0], "further_charges_may_be_stable": true, "transition_levels": [{"charges": "+1/0", "above_valence_band_eV": 1.06, "below_conduction_band_eV": 0.0, "kind": "shallow donor"}]}, "structure": {"cell": {"a": 4.996, "b": 18.659, "c": 8.538}, "sites": [["Ba", "4a", 0, 0.0325, 0], ["Ba", "4a", 0, 0.205, 0.3254], ["Mg", "4a", 0, 0.4076, 0.148], ["Bi", "4a", 0, 0.1686, 0.7278], ["Bi", "4a", 0, 0.4372, 0.7929]], "relaxed_in": "r²SCAN+rVV10", "starting_structure": "a calculated one from the Open Quantum Materials Database"}, "ground_state": {"method": "r²SCAN+rVV10", "program": "our DFT code", "energy_above_hull_meV_per_atom": 0, "magnetic_order": "none"}, "notes_on_the_results": {"notes": ["As the Fermi level rises through the gap, the defect's charge goes from +1 to 0. (+1/0) is shallow: no deeper state of its electron was found, and a hydrogen-like model with a calculated band mass of 0.16 free-electron masses binds it by under 0.01 eV. No negative state was found to be stable in the gap.", "Counting from the valence-band top, the study from r²SCAN+rVV10's energies, in HSE06's gap of 1.0 eV, has (+1/0) shallow, under 0.01 eV from the conduction-band bottom by a hydrogen-like model.", "At a charge of +1, it has 5 Bi at 3.26 to 3.46 Å and 4 Mg at 3.58 to 4.08 Å, where Ba had 5 Bi at 3.44 to 3.58 Å and 4 Mg at 3.64 to 4.06 Å.", "In DD-RSH-CAM some of the charge is in a band at a charge of 0, so that state is left out.", "Where La has a partly filled d or f shell, its levels are less sure, since its structures and spins come from semilocal functionals, and a hybrid too can misplace such a shell. At a charge of −1 the extra electrons spread widely from each of the search's usual starting structures that settled in PBEsol, whose conduction band lies too low. So four distorted starting structures were relaxed again at a k-point where that band lies 0.18 eV higher. None gave a settled structure with those electrons localised in the gap. A DX centre isn't ruled out.", "These further numbers aren't settled. A state at a charge of 0 isn't counted, since some of the charge is in a band. If it is counted, then by DD-RSH-CAM's own states, at +1 and 0, (+1/0) lies 0.13 eV inside the conduction band. The energy of so spread an electron depends on the cell. At its one k-point, the perfect crystal's lowest empty level lies 0.45 eV above the conduction-band bottom, and the electron gains up to 0.15 eV by exchange with itself.", "Another form of this crystal is 3 meV per atom lower, so this one may be unstable to a distortion that this supercell can't hold."]}, "run_times": {"this_property": ["Our DFT code, r²SCAN DFPT permittivity and Born charges with their ground state (10 atoms, 60 k-points, 540-point k-mesh for the density and further k-points of its own for the field's response): 2.7 min on 16 vCPUs (AMD EPYC).", "Our DFT code, RPA@r²SCAN dielectric matrix at one q-point with its ground state (10 atoms, 3 k-points, 1,660 empty bands, 150 eV screening cutoff): 70 s on 16 vCPUs (AMD EPYC).", "Our DFT code, DD-RSH-CAM single point (10 atoms, 48 k-points): 2.0 min on 32 vCPUs (Intel Xeon).", "Our DFT code, DD-RSH-CAM's screened stand-in single point with band energies (10 atoms, 48 k-points, bands at 2 k-points): 3.2 min on 32 vCPUs (Intel Xeon).", "Our DFT code, r²SCAN single point, 2 runs (10 atoms): 17 s (24 k-points) and 34 s (144 k-points) on 4 vCPUs (AMD EPYC).", "Our DFT code, r²SCAN single point with band energies (10 atoms, 60 k-points, bands at 102 k-points): 25 s on 16 vCPUs (AMD EPYC).", "Our DFT code, r²SCAN single point with band energies (10 atoms, 60 k-points, bands at 11 k-points): 23 s on 4 vCPUs (AMD EPYC).", "Our DFT code, HSE06 single point with band energies (10 atoms, 48 k-points, bands at 2 k-points): 2.0 min on 32 vCPUs (AMD EPYC).", "Our DFT code, r²SCAN single point with band energies (10 atoms, 48 k-points, bands at 4 k-points): 14 s on 4 vCPUs (Intel Xeon).", "Our DFT code, r²SCAN DFPT Γ-point phonons, permittivity and Born charges with their ground state (10 atoms, 60 k-points, 540-point k-mesh for the density and further k-points of its own for the field's response): 3.2 min on 16 vCPUs (AMD EPYC).", "pydefect, finite-size charge corrections, 11 runs: 2 to 3 s each on 4 vCPUs (AMD EPYC), summing to 23 s.", "Its runs, timed or not, include those on the perfect crystal, and the semilocal search for the defect's structures."]}}